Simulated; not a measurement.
{"formula": "Ba2GeS4", "space_group": "Pnma", "property": "Bader charges", "method": {"name": "r²SCAN+rVV10, with Bader's analysis of the density", "program": "our DFT code", "known_error": "In our tests on over 100 crystals, our DFT code's and VASP's mean charges of an element differed by 0.01 e in the median, and by about 0.3 e at most, in perchlorates, where our DFT code's match a calculation with all the electrons."}, "notes": ["A Bader charge is not an oxidation state: in a salt it's usually smaller, and in an alloy it also counts how the atoms share the space.", "Our own script averages the atoms' charges, and gives any maximum of the density on a bond between two like atoms of a non-metal or metalloid to those atoms.", "The remaining notes are on the crystal's structure and ground state.", "A real form can lie above another if it is made at high pressure or temperature. DFT can also misrank two forms, as r²SCAN puts rutile above anatase, and hcp Co above bcc.", "The gap in r²SCAN+rVV10 is typically 20 to 30% too narrow, by our tests."], "values": {"mean_charges_e": {"Ba": 1.53, "Ge": 1.43, "S": -1.12}, "mean_basin_volumes_Å3": {"Ba": 27.0, "Ge": 12.1, "S": 30.5}}, "structure": {"cell": {"a": 8.963, "b": 6.831, "c": 12.279}, "sites": [["Ba", "4c", 0.0186, 0.25, 0.1704], ["Ba", "4c", 0.3738, 0.25, 0.9179], ["Ge", "4c", 0.2725, 0.25, 0.5754], ["S", "4c", 0.0161, 0.25, 0.9048], ["S", "4c", 0.1877, 0.25, 0.4062], ["S", "8d", 0.1743, 0.5131, 0.6471]], "relaxed_in": "r²SCAN+rVV10", "starting_structure": "a measured one from the Crystallography Open Database"}, "ground_state": {"method": "r²SCAN+rVV10", "program": "our DFT code", "energy_above_hull_meV_per_atom": 15, "magnetic_order": "none"}, "notes_on_the_results": {"notes": ["The remaining notes are on the crystal's structure and ground state.", "The crystal lies 15 meV per atom above another structure of this formula, one built by analogy with a form of Sr₂GeS₄, in space group P2_1/m."]}, "run_times": {"this_property": ["Our DFT code, r²SCAN+rVV10 single point with Bader charges (28 atoms, 48 k-points): 20 s on 16 vCPUs (AMD EPYC)."]}}